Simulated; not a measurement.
{"formula": "PuPd", "space_group": "Pnma", "property": "relaxed structure and formation energy", "method": {"name": "r²SCAN", "program": "dft", "known_error": "On compounds of Pa to Cm in our tests, with or without rVV10, it missed over 50 measured formation enthalpies by 0.07 to 0.08 eV per atom and 147 volumes by 2.2% on average."}, "notes": ["A learned potential took the relaxation's first steps, and DFT finished it. No distortion of lower symmetry was looked for, except any that an order of spins or orbitals brings, so the crystal may be unstable against one.", "The values with spin–orbit coupling rest on a further run, with no atom moved and the spins started along c. All the others leave it out. With Pa to Cm we haven't tested the coupling's effect on the formation energy, which can differ much between functionals.", "The hull is built from a list of measured and predicted phases of these elements, in the same method. Most of those were relaxed by a learned potential and then loosely by DFT, which in a few left the potential's cell as it was.", "In our tests the cohesive energies of 22 transition metals missed by 0.4 eV per atom on average, and a compound carries its elements' errors in proportion.", "In our tests the cohesive energies of Th to Cm missed by up to 1 eV per atom.", "The density takes Pu's mass number as 244.", "The states at the Fermi level are averaged over about 0.1 eV.", "A real form can lie above another if it is made at high pressure or temperature. DFT can also misrank two forms, as r²SCAN puts rutile above anatase, and hcp Co above bcc.", "A partly filled 5f shell has several states in r²SCAN, and a calculation can end in one that is up to 0.1 eV per atom above the lowest, with another gap and another ranking of the magnetic orders. In our tests, r²SCAN's volumes for metals with moments on plutonium ran from 6% too small to 10% too large.", "The moments on plutonium are the spins alone, without the orbital moment, which opposes the spin and is usually as large or larger. The real moments on plutonium, and their order, may be quite different, and in many such metals they vanish. With five 5f electrons plutonium's real moment is about 1 μB at most, and with six it is zero, so a larger spin here doesn't mean a larger real moment.", "Plutonium has no stable isotope, so this crystal is radioactive.", "DFT can miss strong correlation in the 5f bands of plutonium, so the real states at the Fermi level may be quite different.", "r²SCAN can give a metal moments that are too large, or that the real one lacks, and can choose the wrong order."], "caution": "Some of these results are doubtful; see the notes after them.", "values": {"formation_energy_eV_per_atom": -0.613, "energy_above_hull_meV_per_atom": 12, "cohesive_energy_eV_per_atom": 4.28, "band_gap_eV": 0.0, "states_at_fermi_level_per_eV_per_atom": 1.19, "unenhanced_sommerfeld_coefficient_mJ_per_K2_per_mol_of_atoms": 2.81, "density_g_per_cm3": 12.44, "volume_Å3_per_atom": 23.39, "magnetic_order": "ferromagnetic", "kind_of_order_is_decided_in_this_method": false, "net_moment_μB_per_formula_unit": 5.56, "formation_energy_with_spin_orbit_eV_per_atom": -0.592, "band_gap_with_spin_orbit_eV": 0.0, "states_at_fermi_level_with_spin_orbit_per_eV_per_atom": 1.31, "dimensions_of_bonding": 3, "is_polar": false, "nearest_neighbours_Å": {"Pd–Pd": 2.89, "Pu–Pd": 3.01}, "neighbours": {"Pu": "7 Pd at 3.01 to 3.13 Å", "Pd": "2 Pd at 2.89 Å and 7 Pu at 3.01 to 3.13 Å"}, "shortest_distances_of_other_pairs_Å": {"Pu–Pu": 3.79}, "lowest_mixture_of_other_formulas": [{"formula": "Pu3Pd4", "space_group": "R-3", "share_of_atoms": 0.636, "formation_energy_eV_per_atom": -0.648, "structure_is_from": "the Materials Project"}, {"formula": "Pu5Pd3", "space_group": "P6_3/mcm", "share_of_atoms": 0.364, "formation_energy_eV_per_atom": -0.458, "structure_is_by_analogy": true}], "energy_above_that_mixture_meV_per_atom": -34}, "measured": ["Measured at an unlisted temperature: a = 7.036 Å, b = 4.550 Å and c = 5.663 Å (Cromer, Acta Crystallographica B 31, 1760, 1975; COD 2106669). The relaxed volume is 3.2% larger. In the measured cell, the relaxed fractional coordinates put every atom within 0.02 Å of its measured place.", "Measured: density 12.65 g/cm³ (FeB type, X-ray density, X-ray diffraction).", "Measured: volume 23.62 Å³/atom (diffraction).", "Measured: volume 22.66 Å³/atom (diffraction)."], "structure": {"cell": {"a": 7.253, "b": 4.487, "c": 5.749}, "sites": [["Pu", "4c", 0.1797, 0.25, 0.1447], ["Pd", "4c", 0.044, 0.25, 0.6486]], "relaxed_in": "r²SCAN", "before_relaxation": {"source": "a measured one from the Crystallography Open Database", "space_group": "Pnma", "cell": {"a": 7.036, "b": 4.55, "c": 5.663}, "sites": [["Pu", "4c", 0.1795, 0.25, 0.1413], ["Pd", "4c", 0.0447, 0.25, 0.651]]}}, "notes_on_the_results": {"notes": ["The formation energy is relative to distorted δ-Pu (not its usual form, antiferromagnetic in r²SCAN, unlike the real metal) and fcc Pd (ferromagnetic in r²SCAN, unlike the real metal; the moments lower it by about 10 meV per atom).", "The crystal lies 12 meV per atom above another structure of this formula, one built by analogy with a form of SmPd, in space group Cmcm. That structure has a formation energy of −0.624 eV per atom and 23.4 Å³ per atom, and is listed with 4 atoms in its primitive cell. On its own mesh of k-points, that structure's gap is zero in r²SCAN.", "The relaxed crystal is itself among the listed phases, and the Materials Project or the COD lists a sample in its space group.", "The magnetic order is undecided, since the lowest states are too close to rank with confidence."]}, "run_times": {"relaxation_and_ground_state": ["r²SCAN single point, 3 runs (8 atoms, spin-polarised): from 2.3 min to 3.5 min (both of those: 240 k-points, light settings) on 4 vCPUs (AMD EPYC), summing to 9.0 min.", "r²SCAN single point, 19 runs (spin-polarised): from 35 s (8 atoms, 240 k-points, light settings) to 25 min (16 atoms, 120 k-points, light settings) on 16 vCPUs (AMD EPYC), summing to 2.0 h.", "r²SCAN single point (32 atoms, 72 k-points, spin-polarised, light settings): 26 min on 32 vCPUs (AMD EPYC).", "r²SCAN relaxation, with its SCF unconverged, 3 runs (8 atoms, spin-polarised): from 98 s (200 k-points, 1 step) to 3.2 min (576 k-points) on 16 vCPUs (AMD EPYC), summing to 7.7 min.", "r²SCAN relaxation, 5 runs (spin-polarised): from 5.7 min (16 atoms, 120 k-points, 6 steps) to 19 min (8 atoms, 200 k-points, 6 steps) on 16 vCPUs (AMD EPYC), summing to 61 min.", "r²SCAN relaxation (8 atoms, 576 k-points, spin-polarised, 10 steps): 27 min on 32 vCPUs (AMD EPYC).", "r²SCAN single point, with its SCF unconverged (32 atoms, 72 k-points, spin-polarised, light settings): 7.0 min on 16 vCPUs (AMD EPYC).", "r²SCAN single point with band energies (8 atoms, 576 k-points, bands at 220 k-points, spin-polarised): 7.9 min on 16 vCPUs (AMD EPYC).", "r²SCAN single point with density of states (8 atoms, 96 k-points, 768-point k-mesh for the density of states, spin-polarised): 2.5 min on 16 vCPUs (AMD EPYC).", "r²SCAN+SOC single point with density of states (8 atoms, 96 k-points, 768-point k-mesh for the density of states): 7.0 min on 16 vCPUs (AMD EPYC).", "Together these used 86 vCPU-hours."]}}